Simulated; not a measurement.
{"formula": "K3YBi2Se6", "space_group": "C2/m", "property": "spin–orbit splittings at the band edges", "method": {"name": "r²SCAN with spin–orbit coupling", "program": "dft", "known_error": "In our tests on 11 semiconductors with no atom heavier than tellurium, r²SCAN's split-off energies were typically 5% under the measured ones (in Carrier and Wei, arXiv:cond-mat/0403409), while its gaps are usually too narrow, and its spin splittings have had only one test against measurement (Sakano et al., arXiv:1205.3005)."}, "notes": ["The bands, and so the gap, were made self-consistent with spin–orbit coupling, with no atom moved.", "The crystal has an inversion, which with time reversal keeps every level twofold, so no band's spins are split.", "Coordinates of k are in the reciprocal axes of the conventional cell.", "The remaining notes are on the crystal's structure and ground state.", "Without spin–orbit coupling, the gap in r²SCAN+rVV10 of a compound of Pb, Bi or Po can be far wider than the real one, as it is in PbTe and Bi₂Te₃.", "With spin–orbit coupling a gap in r²SCAN+rVV10 is usually too narrow, so it needn't be nearer the real one than the gap without."], "values": {"r²SCAN_gap_without_the_coupling_eV": 2.22, "r²SCAN_gap_with_the_coupling_eV": 1.63, "valence_top_at": "zone-boundary point k = (0.5, 0.5, 0)", "conduction_bottom_at": "zone-boundary point k = (0, 0, 0.5)", "valence_spin_splitting_meV": 0, "valence_spin_splitting_coefficient_α_eV_Å": 0, "conduction_spin_splitting_meV": 0, "conduction_spin_splitting_coefficient_α_eV_Å": 0}, "structure": {"cell": {"a": 7.348, "b": 12.722, "c": 7.962, "beta": 107.9}, "sites": [["K", "2a", 0, 0, 0], ["K", "4g", 0, 0.3303, 0], ["Y", "2d", 0, 0.5, 0.5], ["Bi", "4h", 0, 0.1663, 0.5], ["Se", "4i", 0.2445, 0, 0.7134], ["Se", "8j", 0.2341, 0.3367, 0.7123]], "relaxed_in": "r²SCAN+rVV10", "starting_structure": "a calculated one from the Alexandria database"}, "ground_state": {"method": "r²SCAN+rVV10", "program": "dft", "energy_above_hull_meV_per_atom": 0, "magnetic_order": "none"}, "notes_on_the_results": {"notes": ["Without the coupling, neither edge is a threefold level that lies clear of the other bands, so no split-off energy is given."]}, "run_times": {"this_property": ["r²SCAN single point, 2 runs (12 atoms): 11 s (3×3×3 k-mesh) and 32 s (5×5×5 k-mesh) on 4 vCPUs (Intel Xeon).", "r²SCAN single point with band energies (12 atoms, 3×3×3 k-mesh, bands at 70 k-points): 16 s on 16 vCPUs (Intel Xeon).", "r²SCAN single point with band energies (12 atoms, 3×3×3 k-mesh, bands at 32 k-points): 34 s on 4 vCPUs (Intel Xeon).", "r²SCAN+SOC single point with band energies (12 atoms, 3×3×3 k-mesh, with a search for the band edges over many further k-points): 13 s on 16 vCPUs (Intel Xeon).", "Together these used 13 vCPU-minutes."]}}